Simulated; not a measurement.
{"formula": "YHf2P3", "space_group": "P-3m1", "property": "electric field gradients and quadrupole couplings", "method": {"name": "r²SCAN", "program": "dft", "known_error": "In our tests on 74 crystals, 83 quadrupole couplings of various elements lay typically 10% from the measured ones, and within 25% four times in five, though small ones can be far off."}, "notes": ["The gradients are for atoms at rest. Vzz is the tensor's principal value of largest size. A coupling is the size of eQVzz/h, for the isotope's tabulated quadrupole moment Q (Stone, IAEA, INDC(NDS)-0833, 2021). A site's number counts its element's sites in the structure's order.", "Spin–orbit coupling is left out, which can move the gradients at and beside Hf. In our tests it moved some heavy elements' by next to nothing, and Bi's in Bi₂Se₃ by over half."], "caution": "Some of these results are doubtful; see the notes after them.", "structure": {"cell": {"a": 3.793, "c": 9.273}, "sites": [["Y", "1a", 0, 0, 0], ["Hf", "2d", "1/3", "2/3", 0.345], ["P", "1b", 0, 0, 0.5], ["P", "2d", "1/3", "2/3", 0.8157]], "relaxed_in": "r²SCAN", "starting_structure": "a calculated one from the Open Quantum Materials Database"}, "values": {"sites": {"Y": {"Vzz_1e21_V_per_m2": 0.67, "asymmetry": 0.0}, "Hf": {"Vzz_1e21_V_per_m2": -1.99, "asymmetry": 0.0, "Vzz_axis": "along c", "isotope": "177Hf", "quadrupole_coupling_size_MHz": 162, "highest_NQR_line_MHz": 34.7}, "P1": {"Vzz_1e21_V_per_m2": -0.31, "asymmetry": 0.0}, "P2": {"Vzz_1e21_V_per_m2": -0.2, "asymmetry": 0.0}}}, "ground_state": {"method": "r²SCAN", "program": "dft", "energy_above_hull_meV_per_atom": 32, "magnetic_order": "none"}, "notes_on_the_results": {"notes": ["At Y, P1 and P2, a coarser mesh of k-points may change the gradient by up to a quarter, or by 0.04 × 10²¹ V/m² where it is small."]}, "run_times": {"this_property": ["r²SCAN single point with electric field gradients (6 atoms, 3,888 k-points): 15 s on 16 vCPUs (AMD EPYC).", "r²SCAN single point with electric field gradients (6 atoms, 2,023 k-points): 19 s on 4 vCPUs (AMD EPYC).", "Together these used 5.3 vCPU-minutes."]}}